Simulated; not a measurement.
{"formula": "MgCdTe2", "space_group": "R3m", "property": "large polarons", "method": {"name": "r²SCAN+rVV10, by Fröhlich's model and Feynman's solution of it, from the band masses, the Born charges and the vibrations at Γ, with the response to a field in r²SCAN", "program": "dft", "known_error": "In our tests on six simple semiconductors and halides, the electrons' coupling lay within 20% of the value that follows from measurements in five (listed by Devreese, arXiv:cond-mat/0004497) and was half of it in CuCl (whose measured phonon we took from memory), and holes, edges of d or f bands and compounds of Pb, Bi or Po weren't tested."}, "notes": ["Spin–orbit coupling is left out. Where the edge is made of the p, d or f levels of Te, it can change a mass severalfold, and the other values change with the mass.", "Masses are in electron masses, at the polar phonons' energy from each band edge, and α is the Fröhlich coupling. The model leaves out short-range forces, which can trap a carrier whatever its α.", "The remaining notes are on the crystal's structure and ground state.", "The gap in r²SCAN+rVV10 is typically 20 to 30% too narrow, by our tests.", "With spin–orbit coupling a gap in r²SCAN+rVV10 is usually too narrow, so it needn't be nearer the real one than the gap without."], "structure": {"cell": {"a": 4.585, "c": 22.402}, "sites": [["Mg", "3a", 0, 0, 0], ["Cd", "3a", 0, 0, 0.4986], ["Te", "3a", 0, 0, 0.3725], ["Te", "3a", 0, 0, 0.8756]], "relaxed_in": "r²SCAN+rVV10", "starting_structure": "a calculated one from the Alexandria database"}, "values": {"electron_frohlich_coupling": 0.433, "electron_polaron_binding_meV": 11, "electron_polaron_mass_m_e": 0.15, "hole_frohlich_coupling": 0.912, "hole_polaron_binding_meV": 24, "hole_polaron_mass_m_e": 0.7, "mean_longitudinal_polar_phonon_meV": 25}, "ground_state": {"method": "r²SCAN+rVV10", "program": "dft", "energy_above_hull_meV_per_atom": 2, "magnetic_order": "none"}, "notes_on_the_results": {"notes": ["ε∞ is 6.08 and ε₀ is 8.66, and 1/ε∞ − 1/ε₀, as a mean over directions, is 0.0490. The longitudinal polar modes that screen most lie between 19 and 34 meV.", "Electrons, at Γ: the conductivity mass is 0.14, and α uses ⟨√m⟩² = 0.14. Summed over the polar modes, α is 0.43, and with a mean phonon of 25 meV the length √(ħ/2mω) is 32.7 Å. The polaron is bound by 11.1 meV, and its mass is 0.15.", "Holes, at Γ: the conductivity mass is 0.58, and α uses ⟨√m⟩² = 0.62, over 2 bands. Summed over the polar modes, α is 0.91, and with a mean phonon of 26 meV the length √(ħ/2mω) is 15.5 Å. The polaron is bound by 23.6 meV, and its mass is 0.70. With the band's anisotropy, the coupling is taken to add to the polaron's mass as α = 1.03 would in a round band. By direction and band, the masses run from about 0.12 to 4.2 or more, so one mass stands for them only roughly."]}, "run_times": {"this_property": ["r²SCAN+rVV10 finite-difference Γ-point phonons with their ground state (4 atoms, 108 k-points): 57 s on 16 vCPUs (AMD EPYC).", "r²SCAN DFPT permittivity and Born charges with their ground state (4 atoms, 108 k-points, 600-point k-mesh for the field's response in a reduced basis): 6.3 min on 4 vCPUs (AMD EPYC).", "r²SCAN+rVV10 single point with band energies (4 atoms, 64 k-points, bands at 56 k-points): 12 s on 4 vCPUs (AMD EPYC).", "Together these used 41 vCPU-minutes."]}}